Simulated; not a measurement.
{"formula": "TlTaH2Cl8", "space_group": "P-1", "property": "relaxed structure and formation energy", "method": {"name": "r²SCAN+rVV10", "program": "our DFT code", "known_error": "On molecular and organic crystals with hydrogen in our tests, none with a Hubbard U, it put 14 formation energies 0.1 eV per atom below their measured enthalpies, and made volumes 5% too small, on average. Its competing phases and elements may have used any of our builds. Put on one zero, their energies agreed within 0.13 meV per atom in nine of ten, but about one magnetic run in fifty ended in another state."}, "notes": ["The values with spin–orbit coupling rest on a further run, with no atom moved. All the others leave it out. In our tests on six compounds, our DFT code and VASP differed by 0.01 eV per atom on average in the coupling's effect on the formation energy.", "The hull is built from a list of measured and predicted phases of these elements, in the same method. Most of those were relaxed by a learned potential and then loosely by DFT, which in a few left the potential's cell as it was.", "In our tests the cohesive energies of 22 transition metals missed by 0.4 eV per atom on average, and a compound carries its elements' errors in proportion.", "Without spin–orbit coupling, which lowers free atoms of Tl, Pb, Bi and Po, the cohesive energy is too high.", "A label such as Cl1 counts that element's sites, in the structure's order.", "The formation energy is relative to hcp Tl, bcc Ta, H₂ molecules and Cl₂ molecules.", "Our list of phases has no other structure of this formula, so none was compared.", "The gap of a halide in r²SCAN+rVV10 is typically 25 to 35% too narrow, by our tests."], "caution": "Some of these results are doubtful; see the notes after them.", "values": {"formation_energy_eV_per_atom": -1.248, "energy_above_hull_meV_per_atom": 28, "cohesive_energy_eV_per_atom": 3.4, "band_gap_eV": 2.89, "gap_is_direct": true, "least_direct_gap_eV": 2.89, "density_g_per_cm3": 3.7, "volume_Å3_per_atom": 25.13, "magnetic_order": "none", "formation_energy_with_spin_orbit_eV_per_atom": -1.23, "band_gap_with_spin_orbit_eV": 2.8, "least_direct_gap_with_spin_orbit_eV": 2.8, "dimensions_of_bonding": 1, "is_polar": false, "nearest_neighbours_Å": {"H–Cl": 1.31, "Ta–Cl": 2.35, "Tl–Cl": 3.15}, "neighbours": {"Tl": "8 Cl at 3.15 to 3.70 Å [2 more Cl at 3.97 Å]", "Ta": "6 Cl (2 at 2.35, 2 at 2.36 and 2 at 2.37 Å) [TaCl₆ octahedron]", "H": "1 Cl at 1.31 Å, facing 1 Cl at 2.18 Å (Cl–H···Cl 168°)", "Cl1 and Cl4": "1 Ta at 2.35 to 2.37 Å and 1 Tl at 3.15 to 3.32 Å (Ta–Cl–Tl 99 to 104°)", "Cl2": "1 H at 1.31 Å and 2 Tl at 3.28 and 3.70 Å (Tl–Cl–Tl 125°)", "Cl3": "1 H at 2.18 Å (bonded to another atom) and 1 Ta at 2.36 Å"}, "lowest_mixture_of_other_formulas": [{"formula": "TlTaCl6", "space_group": "C2/c", "share_of_atoms": 0.667, "formation_energy_eV_per_atom": -1.597, "structure_is_from": "the Materials Project"}, {"formula": "HCl", "space_group": "Cmc2_1", "share_of_atoms": 0.333, "formation_energy_eV_per_atom": -0.632, "structure_is_from": "the Materials Project"}], "energy_above_that_mixture_meV_per_atom": 28}, "structure": {"cell": {"a": 6.415, "b": 6.2, "c": 8.123, "alpha": 79.03, "beta": 72.62, "gamma": 81.96}, "sites": [["Tl", "1a", 0, 0, 0], ["Ta", "1f", 0.5, 0, 0.5], ["H", "2i", 0.2768, 0.4435, 0.2036], ["Cl", "2i", 0.1682, 0.8378, 0.6348], ["Cl", "2i", 0.2217, 0.4912, 0.0577], ["Cl", "2i", 0.3007, 0.348, 0.4699], ["Cl", "2i", 0.5198, 0.0558, 0.7748]], "relaxed_in": "r²SCAN+rVV10", "before_relaxation": {"source": "a calculated one from the Alexandria database", "space_group": "P-1", "cell": {"a": 6.925, "b": 6.999, "c": 8.363, "alpha": 87.82, "beta": 68, "gamma": 86.06}, "sites": [["Tl", "1a", 0, 0, 0], ["Ta", "1f", 0.5, 0, 0.5], ["H", "2i", 0.2684, 0.6076, 0.1971], ["Cl", "2i", 0.1709, 0.8585, 0.6202], ["Cl", "2i", 0.1989, 0.5706, 0.0789], ["Cl", "2i", 0.3331, 0.2881, 0.4567], ["Cl", "2i", 0.4644, 0.1053, 0.7804]]}}, "notes_on_the_results": {"notes": ["DFT reaches this structure both by itself and after a learned potential has taken the relaxation's first steps. No distortion of lower symmetry was looked for, except any that an order of spins or orbitals brings, so the crystal may be unstable against one.", "The crystal's relaxation moved far from the starting structure.", "Through its 8 Cl, Tl shares edges with 2 Tl and 2 Ta. Through its 6 Cl, Ta shares edges with 2 Tl.", "The strongest bonds, judged by their lengths, form chains, and the shortest contact between those is H–Cl at 2.18 Å. Between atoms other than H it is Cl–Cl at 3.23 Å.", "No moments survive from a start with parallel spins.", "The band gap is direct, at the zone-boundary point k = (0.5, 0.5, 0). Here k is in the reciprocal axes of the conventional cell."]}, "run_times": {"relaxation_and_ground_state": ["The learned potential PET-MAD, first guess at the structure, which DFT may not use (12 atoms): 27 s on 4 vCPUs (Intel Xeon).", "Our DFT code, r²SCAN+rVV10 single point, 2 runs (12 atoms, spin-polarised): 6 s (36 k-points) and 7 s (24 k-points) on 16 vCPUs (Intel Xeon).", "Our DFT code, r²SCAN+rVV10 single point (12 atoms, 24 k-points): 13 s on 4 vCPUs (Intel Xeon).", "Our DFT code, r²SCAN+rVV10 relaxation, 4 runs (12 atoms): from 7 s (24 k-points, 4 steps) to 19 s (144 k-points, 2 steps) on 16 vCPUs (Intel Xeon), summing to 59 s.", "Our DFT code, r²SCAN+rVV10 single point with band energies, 2 runs (12 atoms, 36 k-points): 9 s (bands at 24 k-points) and 26 s (bands at 144 k-points) on 16 vCPUs.", "Our DFT code, r²SCAN+rVV10+SOC single point with band energies (12 atoms, 24 k-points, bands at 11 k-points): 8 s on 16 vCPUs (Intel Xeon).", "Together these used 33 vCPU-minutes."]}}